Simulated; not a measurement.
{"material": "amorphous Fe₇₀B₁₇Si₁₃", "nominal_atomic_percent": {"B": 17.0, "Fe": 70.0, "Si": 13.0}, "how_its_cells_were_made": "The learned potential PET-OMat-S 1.0 cooled 4 melts of about 100 atoms (starting temperature 2300 to 2500 K) at 64 to 69 K/ps, with its pressure corrected to DFT's, to 45% of their starting temperature, and then to 300 K in a few ps. VASP, in r²SCAN at one k-point, with collinear spin from a ferromagnetic start, then relaxed each glass's atoms and volume at 0 K. So fast a quench leaves more disorder than a real glass has, and the composition may really crystallise or unmix.", "cell": "Number 1 of 4. One cell's values scatter about the glass's.", "atoms_in_the_cell": {"B": 16, "Fe": 68, "Si": 13}, "structure": {"method": "A learned potential's quench, relaxed in r²SCAN by VASP.", "cubic_cell_side_angstrom": 10.138, "positions_angstrom": {"B": [[2.74, 4.0, 1.73], [9.37, 0.4, 7.67], [2.83, 9.13, 4.75], [0.58, 5.72, 9.01], [8.31, 6.86, 6.12], [1.74, 8.66, 1.62], [1.04, 6.11, 3.37], [2.56, 4.82, 6.01], [3.48, 1.05, 0.85], [6.84, 7.75, 8.66], [1.16, 5.98, 6.15], [8.25, 7.71, 7.71], [6.5, 0.75, 9.21], [9.66, 3.01, 5.07], [0.19, 5.67, 0.56], [1.17, 2.41, 8.83]], "Fe": [[2.59, 0.29, 2.55], [5.01, 9.58, 4.58], [3.57, 8.19, 3.14], [4.9, 10.01, 1.96], [9.34, 2.63, 1.54], [7.73, 7.48, 4.07], [1.18, 8.3, 3.48], [7.55, 1.22, 7.4], [6.85, 5.41, 5.29], [5.95, 9.05, 10.08], [4.75, 7.55, 8.45], [8.2, 4.89, 0.84], [3.98, 8.14, 6.23], [1.42, 7.39, 10.03], [1.65, 2.62, 5.94], [6.47, 7.76, 6.26], [7.33, 10.09, 5.19], [8.78, 4.31, 3.51], [6.78, 5.64, 2.69], [2.51, 6.35, 1.95], [9.47, 2.7, 7.45], [5.18, 7.22, 1.74], [5.96, 1.47, 3.45], [4.13, 4.68, 8.25], [9.93, 6.64, 7.44], [8.89, 6.9, 9.63], [1.25, 0.26, 4.82], [7.46, 2.84, 5.17], [1.64, 2.27, 0.94], [2.1, 4.75, 10.02], [5.6, 1.72, 0.63], [4.81, 4.61, 1.45], [1.72, 10.1, 0.04], [8.57, 1.5, 3.49], [0.9, 4.55, 4.71], [7.83, 2.49, 9.58], [3.46, 0.45, 6.47], [1.1, 4.35, 7.57], [4.48, 5.73, 6.1], [9.81, 1.08, 9.64], [9.48, 1.11, 5.69], [3.51, 8.61, 0.57], [0.72, 4.48, 2.09], [5.32, 2.13, 8.13], [1.49, 8.32, 6.2], [3.12, 4.32, 3.85], [9.07, 4.81, 6.07], [1.24, 0.63, 7.47], [3.71, 3.0, 10.09], [0.25, 0.45, 2.15], [4.2, 0.35, 9.19], [9.73, 8.81, 0.85], [0.94, 2.4, 3.5], [9.92, 6.85, 4.83], [2.57, 6.63, 4.75], [3.92, 2.45, 2.4], [6.75, 3.75, 7.2], [8.07, 9.46, 8.98], [7.74, 0.56, 1.1], [5.79, 9.67, 7.47], [9.45, 6.64, 2.24], [2.44, 6.48, 7.77], [6.27, 6.17, 10.02], [4.23, 3.34, 6.05], [10.09, 3.71, 9.76], [0.22, 8.8, 8.47], [7.55, 7.89, 1.31], [9.12, 8.94, 6.3]], "Si": [[2.69, 8.89, 8.25], [3.77, 6.3, 10.08], [6.94, 9.45, 2.96], [5.51, 3.89, 3.89], [9.3, 9.3, 3.9], [6.25, 5.92, 7.64], [8.51, 4.79, 8.43], [7.06, 3.03, 2.0], [5.99, 3.85, 9.66], [3.01, 2.36, 7.94], [5.64, 1.41, 5.91], [3.27, 1.65, 4.43], [5.25, 6.99, 4.23]]}}, "density": {"method": "The volume that VASP's r²SCAN gave after the learned potential's quench.", "known_error": "Against 31 measured amorphous metals it was 3% high on average, and its root-mean-square error in a change was 9%.", "g_per_cm3": 6.91}}